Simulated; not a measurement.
{"formula": "C3H2O4", "space_group": "P4_12_12", "property": "spin–orbit splittings at the band edges", "method": {"name": "r²SCAN with spin–orbit coupling", "program": "dft", "known_error": "In our tests on 11 semiconductors with no atom heavier than tellurium, r²SCAN's split-off energies were typically 5% under the measured ones (in Carrier and Wei, arXiv:cond-mat/0403409), while its gaps are usually too narrow, and its spin splittings have had only one test against measurement (Sakano et al., arXiv:1205.3005)."}, "notes": ["The bands, and so the gap, were made self-consistent with spin–orbit coupling, with no atom moved.", "Coordinates of k are in the reciprocal axes of the conventional cell.", "The remaining notes are on the crystal's structure and ground state.", "In a crystal of molecules, the gap in r²SCAN+rVV10 was typically 35 to 45% narrower than by G₀W₀ in our tests."], "values": {"r²SCAN_gap_without_the_coupling_eV": 4.09, "r²SCAN_gap_with_the_coupling_eV": 4.09, "valence_top_at": "near k = (0.33, 0, 0)", "conduction_bottom_at": "Γ", "valence_spin_splitting_meV": 2, "conduction_spin_splitting_meV": 0, "conduction_spin_splitting_coefficient_α_eV_Å": "under 0.05"}, "structure": {"cell": {"a": 6.02, "c": 10.468}, "sites": [["C", "4a", 0.1177, 0.1177, 0], ["C", "8b", 0.0816, 0.1817, 0.5602], ["H", "8b", 0.0987, 0.278, 0.0467], ["O", "8b", 0.0554, 0.9082, 0.4083], ["O", "8b", 0.1409, 0.3433, 0.6177]], "relaxed_in": "r²SCAN+rVV10", "starting_structure": "a calculated one from the Open Quantum Materials Database"}, "ground_state": {"method": "r²SCAN+rVV10", "program": "dft", "energy_above_hull_meV_per_atom": 259, "magnetic_order": "none"}, "notes_on_the_results": {"notes": ["Without the coupling, neither edge is a threefold level that lies clear of the other bands, so no split-off energy is given.", "Spins at the valence edge: the band's two branches lie 2.3 meV apart. The edge lies 0.174 Å⁻¹ from X, where time reversal makes them meet, and 1.2 meV higher than the band there. At X the level is fourfold, or nearly, so no one linear coefficient describes it.", "Spins at the conduction edge: the band's two branches lie within 1 meV of each other. Near Γ they have no splitting that is linear in k, or one with a coefficient under 0.05 eV Å.", "The remaining notes are on the crystal's structure and ground state.", "The crystal's relaxation began in space group P4_1 with 36 atoms in the primitive cell, and ended within 0.03 Å of the higher symmetry of space group P4_12_12."]}, "run_times": {"this_property": ["r²SCAN single point, 2 runs (36 atoms): 19 s (36 k-points) and 33 s (100 k-points) on 4 vCPUs (Intel Xeon).", "r²SCAN single point with band energies, 2 runs (36 atoms, 36 k-points): 8 s (bands at 20 k-points) and 15 s (bands at 42 k-points) on 16 vCPUs (Intel Xeon).", "r²SCAN single point with band energies (36 atoms, 36 k-points, bands at 6 k-points): 25 s on 4 vCPUs (Intel Xeon).", "r²SCAN+SOC single point with band energies (36 atoms, 36 k-points, with a search for the band edges over many further k-points): 87 s on 16 vCPUs (Intel Xeon).", "Together these used 34 vCPU-minutes."]}}